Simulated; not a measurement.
{"formula": "Nd2Hf2O5S2", "space_group": "I4/mmm", "property": "orbital make-up of the electronic states", "method": {"name": "r²SCAN, with Löwdin's projections of the states", "program": "our DFT code", "known_error": "In our tests on 61 crystals, our DFT code and VASP agreed within 0.05 eV on a centre and 1 point on a share nine times in ten, but another choice of orbitals often changes a share by 10 to 60% of itself, and typically moves a centre by 0.1 eV, or by 0.3 for an early metal's d and 0.7 for a metal's p."}, "notes": ["Our DFT code projects the states on free atoms' orbitals, made orthogonal by Löwdin's method, and our own script averages over energy, so counts and shares are approximate.", "A shell's centre is the mean energy of the middle 80% of its filled states, over all its element's atoms, and its marks are the means around their 10% and 90% points. Its count includes its share of the bonds, so a formally empty shell has one too.", "What a shell has below the lowest energy that is counted, as in the 2s bands of N, O and F, is left out, so its count can be short.", "Energies are from the valence-band top, and states are counted down to −12 eV. A shell may have gaps between its marks, so its centre is a mean and needn't be a level. Weight in a distant band can pull a mark far out, and the centre too.", "The shares of the highest filled and the lowest empty state are means over any states that are degenerate with them. Those within 0.3 eV can differ, since a flatter band nearby can outweigh that state.", "The rest of the states lies in shells that aren't named, such as most elements' outer s, or in no orbital, as between the atoms. Most metals' empty p shells aren't projected on, so their neighbours' counts and shares take in part of that weight.", "The d shell of Nd is wide enough to take in part of the neighbours' states, so its weight in the filled states can be too high.", "These states are calculated without spin–orbit coupling, which would split Hf 5d.", "The remaining notes are on the crystal's structure and ground state.", "Nd is calculated as trivalent, with its 4f electrons held in the core, so their moment and levels are left out. Its PAW file is pslibrary's, regenerated with an added f projector that was set by agreement with VASP.", "The gap in r²SCAN is usually too narrow, but the 4f levels that are left out, above all Pr's and Tb's, can really lie inside a wide gap, and make the real one narrower still.", "The ground state's values with spin–orbit coupling are our DFT code's without it, plus the changes that VASP finds in r²SCAN, since our DFT code can't add it with our PAW files that hold 4f electrons in the core."], "structure": {"cell": {"a": 3.983, "c": 23.953}, "sites": [["Nd", "4e", 0, 0, 0.3293], ["Hf", "4e", 0, 0, 0.0809], ["O", "2a", 0, 0, 0], ["O", "8g", 0, 0.5, 0.1037], ["S", "4e", 0, 0, 0.2053]], "relaxed_in": "r²SCAN", "starting_structure": "a calculated one from the Alexandria database"}, "values": {"filled_shells": {"Nd 5d": {"electrons_per_atom": 1.5, "centre_eV": -3.19, "lower_mark_eV": -9.1, "upper_mark_eV": -1.0}, "Hf 5d": {"electrons_per_atom": 1.7, "centre_eV": -4.32, "lower_mark_eV": -5.1, "upper_mark_eV": -2.8}, "O 2p": {"electrons_per_atom": 4.9, "centre_eV": -3.51, "lower_mark_eV": -5.0, "upper_mark_eV": -2.0}, "S 3p": {"electrons_per_atom": 4.7, "centre_eV": -1.5, "lower_mark_eV": -3.3, "upper_mark_eV": -0.5}}, "shares_within_0.3_eV_of_the_valence_band_top_percent": {"S 3p": 84, "O 2p": 8, "Nd 5d": 4, "Hf 5d": 1, "the rest": 4}, "shares_within_0.3_eV_of_the_conduction_band_bottom_percent": {"Nd 5d": 74, "O 2p": 9, "Hf 5d": 2, "S 3p": 2, "the rest": 13}, "shares_of_the_highest_filled_state_percent": {"S 3p": 92, "O 2p": 5, "Nd 5d": 1, "the rest": 2}, "shares_of_the_lowest_empty_state_percent": {"Nd 5d": 75, "O 2p": 10, "Hf 5d": 2, "the rest": 14}}, "ground_state": {"method": "r²SCAN", "program": "our DFT code", "energy_above_hull_meV_per_atom": 0, "magnetic_order_without_4f_moments": "none"}, "run_times": {"this_property": ["Our DFT code, r²SCAN single point with density of states (11 atoms, 7×7×7 k-mesh, 14×14×14 k-mesh for the density of states): 56 s on 16 vCPUs (Intel Xeon)."]}}